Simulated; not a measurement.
{"formula": "BaSr5Ga4", "space_group": "C2/m", "property": "magnetic moments under pressure", "method": {"name": "r²SCAN, from cells of slightly less and more volume with the shape and atoms relaxed, at 0 K", "program": "dft", "known_error": "In our tests of r²SCAN on three strongly magnetic metals, the net moment's fall with pressure was within 12% of the measured one in two of them, but three times too small in YFe₂, and in 29 crystals whose d ln m/d ln V was 1 or more, another meta-GGA found no magnetic order in half, and typically differed by a factor of two in the rest."}, "caution": "Some of these results are doubtful; see the notes after them.", "structure": {"cell": {"a": 16.443, "b": 5.413, "c": 8.09, "beta": 92.54}, "sites": [["Ba", "2a", 0, 0, 0], ["Sr", "2c", 0, 0, 0.5], ["Sr", "4i", 0.3319, 0, 0.4914], ["Sr", "4i", 0.3345, 0, 0.9923], ["Ga", "4i", 0.1617, 0, 0.7517], ["Ga", "4i", 0.4893, 0, 0.2676]], "relaxed_in": "r²SCAN", "starting_structure": "a calculated one from the Alexandria database"}, "values": {"log_moment_slope_with_log_volume": null, "hydrostatic_bulk_modulus_GPa": 23.7}, "ground_state": {"method": "r²SCAN", "program": "dft", "energy_above_hull_meV_per_atom": 113, "magnetic_order": "ferromagnetic", "kind_of_order_is_decided_in_this_method": false}, "notes_on_the_results": {"notes": ["With 2% less and more volume (steps of 0.02 in ln V), and the shape and atoms relaxed, in the same magnetic order, the pressure changes by +0.49 and −0.45 GPa, which is a bulk modulus of 23.7 GPa. Each 1% of volume changes a by 0.35%, b by 0.37% and c by 0.28%, and the angles too.", "The integral of the spin density's size, which is 0.07 μB per atom, changes by +0.85% when squeezed and by −1.81% when stretched. Those make no single slope, as where the spin state changes. The squeezed side alone gives a d ln m/d ln V of −0.43 and the stretched side −0.90, and neither counts as a result.", "The remaining notes are on the crystal's structure and ground state.", "The magnetic order is undecided, since no order with opposed spins was tried. DFT often gives a metal weak moments that the real one lacks, so this one's may not be real."]}, "run_times": {"this_property": ["r²SCAN relaxation in a fixed cell, 9 runs (10 atoms, 240 k-points, spin-polarised): from 49 s (1 step) to 2.9 min (3 steps) on 16 vCPUs (Intel Xeon), summing to 16 min."]}}